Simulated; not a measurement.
{"series": "A free film of monoclinic (P2₁/c) ZrO2 with (-111) faces, 2 layers of cations thick, bare", "what_changes": "the strain", "about": "These values are gathered from the members' own records, and the series may have further members that aren't given here. A pair of members is compared in the methods that have both. The methods disagree on it if two put it in opposite orders, each by more than any stated margin, and it's otherwise too close to tell if one is within that margin. Signs are counted likewise. A percentage is null where the mean size is within the margin. Agreement between methods doesn't show that they're right.", "quantities": [{"quantity": "the mean surface energy of its two faces, in J/m²", "methods_and_checks": ["Single points, in VASP unless another code is named, on r²SCAN+rVV10 structures that the learned potential PET-MAD searched, at 0 K with static nuclei. One-shot HSE06 is HSE06's energy and levels on r²SCAN+rVV10's orbitals, without self-consistency. r²SCAN+rVV10's bare surface energies, as means over Wulff shapes, against 17 measured on oxides, nearly all by calorimetry on powders: 28% off on average (our mark is 25%), and 7 are too large in size; the changes between them are 79% off (mark 50%), and 37 of 49 go the right way. This missed our marks. The measurements disagree too: monoclinic ZrO2 has 3.45 J/m² by its heat of solution (Radha et al., 2009), and 1.93 by that of adsorbing water (Drazin and Castro, 2015). r²SCAN+rVV10's shifts of the outer atoms, against 18 from diffraction on TiO2, Al2O3, MgO and ZnO: 64% off on average (our mark is 40%), and 12 are too large in size; 16 of 18 have the right sign. This missed our marks. A search with twice the effort, from another seed, found a lower form, by over 0.02 J/m², in 0 of 40 bare films that keep their phase. The largest gain was 0.00 J/m², or 0% of their mean surface energy. The records give the forms so found, but a film with no such start may have missed as much."], "members": [{"member": "at its crystal's own lattice", "r²SCAN+rVV10": 1.321, "r²SCAN": 1.112, "PBEsol": 1.056, "LDA": 1.267, "one-shot HSE06": 1.017, "HSE06": 1.016}, {"member": "with its lattice free", "r²SCAN+rVV10": 1.243, "r²SCAN": 1.051, "PBEsol": 0.973, "LDA": 1.142, "one-shot HSE06": 0.935, "HSE06": 0.935}], "agreement": {"margin": 0.02, "all methods": {"on_each_member's_sign": {"agree": 2, "disagree": 0}, "on_each_pair's_order": {"agree": 1, "disagree": 0}}, "r²SCAN against r²SCAN+rVV10": {"on_each_member's_sign": {"agree": 2, "disagree": 0}, "on_each_pair's_order": {"agree": 1, "disagree": 0}, "mean_difference": -0.201, "mean_absolute_difference_as_percent_of_the_mean_size": 15.6, "mean_absolute_difference_in_changes_between_members_as_percent_of_their_mean_size": 21.8}, "PBEsol against r²SCAN+rVV10": {"on_each_member's_sign": {"agree": 2, "disagree": 0}, "on_each_pair's_order": {"agree": 1, "disagree": 0}, "mean_difference": -0.268, "mean_absolute_difference_as_percent_of_the_mean_size": 20.9, "mean_absolute_difference_in_changes_between_members_as_percent_of_their_mean_size": 6.4}, "LDA against r²SCAN+rVV10": {"on_each_member's_sign": {"agree": 2, "disagree": 0}, "on_each_pair's_order": {"agree": 1, "disagree": 0}, "mean_difference": -0.0775, "mean_absolute_difference_as_percent_of_the_mean_size": 6.0, "mean_absolute_difference_in_changes_between_members_as_percent_of_their_mean_size": 60.3}, "one-shot HSE06 against r²SCAN+rVV10": {"on_each_member's_sign": {"agree": 2, "disagree": 0}, "on_each_pair's_order": {"agree": 1, "disagree": 0}, "mean_difference": -0.306, "mean_absolute_difference_as_percent_of_the_mean_size": 23.9, "mean_absolute_difference_in_changes_between_members_as_percent_of_their_mean_size": 5.1}, "HSE06 against r²SCAN+rVV10": {"on_each_member's_sign": {"agree": 2, "disagree": 0}, "on_each_pair's_order": {"agree": 1, "disagree": 0}, "mean_difference": -0.306, "mean_absolute_difference_as_percent_of_the_mean_size": 23.9, "mean_absolute_difference_in_changes_between_members_as_percent_of_their_mean_size": 3.8}}}, {"quantity": "the film's energy over the compound's usual crystal, in meV per cation", "methods_and_checks": ["Single points, in VASP unless another code is named, on r²SCAN+rVV10 structures that the learned potential PET-MAD searched, at 0 K with static nuclei. One-shot HSE06 is HSE06's energy and levels on r²SCAN+rVV10's orbitals, without self-consistency. r²SCAN+rVV10's bare surface energies, as means over Wulff shapes, against 17 measured on oxides, nearly all by calorimetry on powders: 28% off on average (our mark is 25%), and 7 are too large in size; the changes between them are 79% off (mark 50%), and 37 of 49 go the right way. This missed our marks. The measurements disagree too: monoclinic ZrO2 has 3.45 J/m² by its heat of solution (Radha et al., 2009), and 1.93 by that of adsorbing water (Drazin and Castro, 2015). r²SCAN+rVV10's shifts of the outer atoms, against 18 from diffraction on TiO2, Al2O3, MgO and ZnO: 64% off on average (our mark is 40%), and 12 are too large in size; 16 of 18 have the right sign. This missed our marks. A search with twice the effort, from another seed, found a lower form, by over 0.02 J/m², in 0 of 40 bare films that keep their phase. The largest gain was 0.00 J/m², or 0% of their mean surface energy. The records give the forms so found, but a film with no such start may have missed as much."], "members": [{"member": "at its crystal's own lattice", "r²SCAN+rVV10": 914.5, "r²SCAN": 769.8, "PBEsol": 731.5, "LDA": 877.4, "one-shot HSE06": 704.0, "HSE06": 703.4}, {"member": "with its lattice free", "r²SCAN+rVV10": 860.5, "r²SCAN": 727.8, "PBEsol": 673.8, "LDA": 790.8, "one-shot HSE06": 647.4, "HSE06": 647.2}], "agreement": {"margin": 7.0, "all methods": {"on_each_member's_sign": {"agree": 2, "disagree": 0}, "on_each_pair's_order": {"agree": 1, "disagree": 0}}, "r²SCAN against r²SCAN+rVV10": {"on_each_member's_sign": {"agree": 2, "disagree": 0}, "on_each_pair's_order": {"agree": 1, "disagree": 0}, "mean_difference": -139.0, "mean_absolute_difference_as_percent_of_the_mean_size": 15.6, "mean_absolute_difference_in_changes_between_members_as_percent_of_their_mean_size": 22.2}, "PBEsol against r²SCAN+rVV10": {"on_each_member's_sign": {"agree": 2, "disagree": 0}, "on_each_pair's_order": {"agree": 1, "disagree": 0}, "mean_difference": -185.0, "mean_absolute_difference_as_percent_of_the_mean_size": 20.8, "mean_absolute_difference_in_changes_between_members_as_percent_of_their_mean_size": 6.9}, "LDA against r²SCAN+rVV10": {"on_each_member's_sign": {"agree": 2, "disagree": 0}, "on_each_pair's_order": {"agree": 1, "disagree": 0}, "mean_difference": -53.4, "mean_absolute_difference_as_percent_of_the_mean_size": 6.0, "mean_absolute_difference_in_changes_between_members_as_percent_of_their_mean_size": 60.4}, "one-shot HSE06 against r²SCAN+rVV10": {"on_each_member's_sign": {"agree": 2, "disagree": 0}, "on_each_pair's_order": {"agree": 1, "disagree": 0}, "mean_difference": -212.0, "mean_absolute_difference_as_percent_of_the_mean_size": 23.9, "mean_absolute_difference_in_changes_between_members_as_percent_of_their_mean_size": 4.8}, "HSE06 against r²SCAN+rVV10": {"on_each_member's_sign": {"agree": 2, "disagree": 0}, "on_each_pair's_order": {"agree": 1, "disagree": 0}, "mean_difference": -212.0, "mean_absolute_difference_as_percent_of_the_mean_size": 23.9, "mean_absolute_difference_in_changes_between_members_as_percent_of_their_mean_size": 4.1}}}, {"quantity": "the film's gap, in eV", "methods_and_checks": ["Single points, in VASP unless another code is named, on r²SCAN+rVV10 structures that the learned potential PET-MAD searched, at 0 K with static nuclei. One-shot HSE06 is HSE06's energy and levels on r²SCAN+rVV10's orbitals, without self-consistency. The crystals' ionisation energies in HSE06, one-shot or self-consistent, against 9 from photoemission on oxides and GaN: 7% off on average (our mark is 10%), and 3 are too large in size; the changes between them are 71% off (mark 50%), and 24 of 27 go the right way. This missed our marks. A search with twice the effort, from another seed, found a lower form, by over 0.02 J/m², in 0 of 40 bare films that keep their phase. The largest gain was 0.00 J/m², or 0% of their mean surface energy. The records give the forms so found, but a film with no such start may have missed as much. One-shot gaps are wider than self-consistent ones by 10% in TiO2, 32% in CeO2, and within 5% of them in our other compounds that had both."], "members": [{"member": "at its crystal's own lattice", "r²SCAN+rVV10": 4.17, "one-shot HSE06": 5.37, "HSE06": 5.26}, {"member": "with its lattice free", "r²SCAN+rVV10": 4.49, "one-shot HSE06": 5.69, "HSE06": 5.59}], "agreement": {"margin": 0.05, "all methods": {"on_each_member's_sign": {"agree": 2, "disagree": 0}, "on_each_pair's_order": {"agree": 1, "disagree": 0}}, "one-shot HSE06 against r²SCAN+rVV10": {"on_each_member's_sign": {"agree": 2, "disagree": 0}, "on_each_pair's_order": {"agree": 1, "disagree": 0}, "mean_difference": 1.2, "mean_absolute_difference_as_percent_of_the_mean_size": 27.7, "mean_absolute_difference_in_changes_between_members_as_percent_of_their_mean_size": 0.0}, "HSE06 against r²SCAN+rVV10": {"on_each_member's_sign": {"agree": 2, "disagree": 0}, "on_each_pair's_order": {"agree": 1, "disagree": 0}, "mean_difference": 1.09, "mean_absolute_difference_as_percent_of_the_mean_size": 25.3, "mean_absolute_difference_in_changes_between_members_as_percent_of_their_mean_size": 3.1}}}, {"quantity": "the crystal's ionisation energy through the film's faces, as their mean, in eV", "methods_and_checks": ["Single points, in VASP unless another code is named, on r²SCAN+rVV10 structures that the learned potential PET-MAD searched, at 0 K with static nuclei. One-shot HSE06 is HSE06's energy and levels on r²SCAN+rVV10's orbitals, without self-consistency. The crystals' ionisation energies in HSE06, one-shot or self-consistent, against 9 from photoemission on oxides and GaN: 7% off on average (our mark is 10%), and 3 are too large in size; the changes between them are 71% off (mark 50%), and 24 of 27 go the right way. This missed our marks. A search with twice the effort, from another seed, found a lower form, by over 0.02 J/m², in 0 of 40 bare films that keep their phase. The largest gain was 0.00 J/m², or 0% of their mean surface energy. The records give the forms so found, but a film with no such start may have missed as much. One-shot gaps are wider than self-consistent ones by 10% in TiO2, 32% in CeO2, and within 5% of them in our other compounds that had both."], "members": [{"member": "at its crystal's own lattice", "r²SCAN+rVV10": 6.97, "one-shot HSE06": 7.71, "HSE06": 7.67}, {"member": "with its lattice free", "r²SCAN+rVV10": 7.12, "one-shot HSE06": 7.86, "HSE06": 7.82}], "agreement": {"margin": 0.05, "all methods": {"on_each_member's_sign": {"agree": 2, "disagree": 0}, "on_each_pair's_order": {"agree": 1, "disagree": 0}}, "one-shot HSE06 against r²SCAN+rVV10": {"on_each_member's_sign": {"agree": 2, "disagree": 0}, "on_each_pair's_order": {"agree": 1, "disagree": 0}, "mean_difference": 0.74, "mean_absolute_difference_as_percent_of_the_mean_size": 10.5, "mean_absolute_difference_in_changes_between_members_as_percent_of_their_mean_size": 0.0}, "HSE06 against r²SCAN+rVV10": {"on_each_member's_sign": {"agree": 2, "disagree": 0}, "on_each_pair's_order": {"agree": 1, "disagree": 0}, "mean_difference": 0.7, "mean_absolute_difference_as_percent_of_the_mean_size": 9.9, "mean_absolute_difference_in_changes_between_members_as_percent_of_their_mean_size": 0.0}}}]}